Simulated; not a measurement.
{"material": "amorphous B₀.₉Y₀.₁O₁.₅ on GaN", "family": "amorphous insulators on GaN and silicon carbide", "design": {"channel": "GaN", "host": "B", "guest": "Y", "share": 0.1, "nitrogen": 0}, "what": "one periodic stack of amorphous B₀.₉Y₀.₁O₁.₅ and GaN(0001), with two interfaces", "formula": "Ga120Y5B47H18N120O87", "method": "Quenched from the melt with the learned potential PET-MAD, and partly relaxed in r²SCAN with the channel's inner planes held. The barriers use this stack's line-up, HSE06 edges for the channel, and dielectric-dependent PBE0 edges for the vibrating glass. The channel is two mirrored halves, whose backs are capped with hydrogen and face each other across a gap.", "check_against_measurements": {"summary": "Barriers for holes were compared with 18 photoemission values from three groups, mostly of simple oxides on GaN. A change of insulator within one group's values was 0.63 eV off, against 1.03 eV for predicting no change, but among the metal oxides alone it was hardly better than predicting no change. Barriers for electrons failed the same check (1.6 eV off, no better than no change), and oxynitrides, the interface's own dipole and the other properties are unchecked.", "properties": {"barrier for holes": {"bar": "missed, with an error in a change of 0.63 eV, where 0.5 was allowed and predicting no change gives 1.03", "least_change_taken_as_resolved": "0.65 eV"}}, "failed": {"barrier for electrons": "an error in a change of 1.63 eV, against a bar of 0.50 and 1.60 for predicting no change"}}, "known_limit": "Against 12 measured cases on GaN and SiC, ten of this method's conduction edges were within about 0.8 eV, as often high as low. MgO's was about 3 eV too low, and that of an oxide of Al and Ti 1.5 eV too high. So a change in the barrier for electrons between insulators was no better than predicting none.", "caveats": ["By our own rule, a cell is partly crystallised if its cations' strongest Bragg peak is over half a perfect crystal's. Glassy ones have 0.15 to 0.4 of it, and some lie between.", "The hybrid's gaps of these glasses can miss those of real films by about 2 eV either way. Silica's is 9.9 eV against a measured 8.9 (Afanas'ev and Stesmans, 2000), and MgO's barriers on GaN are 2.3 eV for holes and 0.1 for electrons, against a measured 1.2 and 2.8 (Supardan and colleagues, 2019)."], "quench_ps": 13.8, "partly_crystallised": false, "strongest_bragg_peak_of_the_cations": 0.123, "barriers_ev": {"electrons": 4.422, "holes": 1.636}, "r2scan_gap_at_one_k_point_ev": 1.308, "largest_force_left_ev_angstrom": 0.076, "structure_from_learned_potential": {"lattice_angstrom": [[9.567, 5.524, 0.0], [-9.567, 5.524, 0.0], [0.0, 0.0, 47.071]], "sites_fractional": [["Ga", 0.9977, 0.4984, 0.5938], ["Ga", 0.1696, 0.8298, 0.5945], ["Ga", 0.9992, 0.0004, 0.5954], ["Ga", 0.1697, 0.334, 0.5972], ["Ga", 0.3295, 0.6657, 0.5959], ["Ga", 0.3279, 0.1594, 0.5956], ["Ga", 0.4926, 0.4985, 0.597], ["Ga", 0.6604, 0.828, 0.5952], ["Ga", 0.4993, 0.0, 0.5948], ["Ga", 0.6656, 0.3332, 0.5966], ["Ga", 0.8229, 0.6554, 0.5983], ["Ga", 0.8331, 0.1667, 0.5977], ["N", 0.1645, 0.6641, 0.5809], ["N", 0.3315, 0.998, 0.5805], ["N", 0.167, 0.1669, 0.5821], ["N", 0.331, 0.5017, 0.5818], ["N", 0.4969, 0.8323, 0.582], ["N", 0.495, 0.3305, 0.5838], ["N", 0.6622, 0.6625, 0.5827], ["N", 0.8292, 0.9979, 0.5829], ["N", 0.6692, 0.1683, 0.5834], ["N", 0.8297, 0.4979, 0.5816], ["N", 0.9955, 0.8267, 0.5853], ["N", 0.0004, 0.3291, 0.5829], ["Ga", 0.167, 0.6665, 0.5402], ["Ga", 0.3332, 0.0001, 0.5401], ["Ga", 0.1674, 0.1675, 0.5409], ["Ga", 0.333, 0.5003, 0.541], ["Ga", 0.4992, 0.8329, 0.5408], ["Ga", 0.4992, 0.3331, 0.5416], ["Ga", 0.666, 0.6657, 0.5413], ["Ga", 0.8326, 0.0002, 0.5412], ["Ga", 0.6678, 0.1674, 0.5414], ["Ga", 0.8327, 0.5001, 0.5408], ["Ga", 0.9989, 0.8317, 0.5419], ["Ga", 0.0004, 0.3322, 0.5413], ["N", 0.0, 0.5, 0.5273], ["N", 0.1667, 0.8333, 0.5273], ["N", 0.0, 0.0, 0.5273], ["N", 0.1667, 0.3333, 0.5273], ["N", 0.3333, 0.6667, 0.5273], ["N", 0.3333, 0.1667, 0.5273], ["N", 0.5, 0.5, 0.5273], ["N", 0.6667, 0.8333, 0.5273], ["N", 0.5, 0.0, 0.5273], ["N", 0.6667, 0.3333, 0.5273], ["N", 0.8333, 0.6667, 0.5273], ["N", 0.8333, 0.1667, 0.5273], ["Ga", 0.0, 0.5, 0.4857], ["Ga", 0.1667, 0.8333, 0.4857], ["Ga", 0.0, 0.0, 0.4857], ["Ga", 0.1667, 0.3333, 0.4857], ["Ga", 0.3333, 0.6667, 0.4857], ["Ga", 0.3333, 0.1667, 0.4857], ["Ga", 0.5, 0.5, 0.4857], ["Ga", 0.6667, 0.8333, 0.4857], ["Ga", 0.5, 0.0, 0.4857], ["Ga", 0.6667, 0.3333, 0.4857], ["Ga", 0.8333, 0.6667, 0.4857], ["Ga", 0.8333, 0.1667, 0.4857], ["N", 0.1667, 0.6667, 0.4721], ["N", 0.3333, 1.0, 0.4721], ["N", 0.1667, 0.1667, 0.4721], ["N", 0.3333, 0.5, 0.4721], ["N", 0.5, 0.8333, 0.4721], ["N", 0.5, 0.3333, 0.4721], ["N", 0.6667, 0.6667, 0.4721], ["N", 0.8333, 1.0, 0.4721], ["N", 0.6667, 0.1667, 0.4721], ["N", 0.8333, 0.5, 0.4721], ["N", 0.0, 0.8333, 0.4721], ["N", 1.0, 0.3333, 0.4721], ["Ga", 0.1667, 0.6667, 0.4305], ["Ga", 0.3333, 1.0, 0.4305], ["Ga", 0.1667, 0.1667, 0.4305], ["Ga", 0.3333, 0.5, 0.4305], ["Ga", 0.5, 0.8333, 0.4305], ["Ga", 0.5, 0.3333, 0.4305], ["Ga", 0.6667, 0.6667, 0.4305], ["Ga", 0.8333, 1.0, 0.4305], ["Ga", 0.6667, 0.1667, 0.4305], ["Ga", 0.8333, 0.5, 0.4305], ["Ga", 0.0, 0.8333, 0.4305], ["Ga", 1.0, 0.3333, 0.4305], ["N", 0.0, 0.5, 0.4169], ["N", 0.1667, 0.8333, 0.4169], ["N", 0.0, 0.0, 0.4169], ["N", 0.1667, 0.3333, 0.4169], ["N", 0.3333, 0.6667, 0.4169], ["N", 0.3333, 0.1667, 0.4169], ["N", 0.5, 0.5, 0.4169], ["N", 0.6667, 0.8333, 0.4169], ["N", 0.5, 0.0, 0.4169], ["N", 0.6667, 0.3333, 0.4169], ["N", 0.8333, 0.6667, 0.4169], ["N", 0.8333, 0.1667, 0.4169], ["Ga", 0.0, 0.5, 0.3754], ["Ga", 0.1667, 0.8333, 0.3754], ["Ga", 0.0, 0.0, 0.3754], ["Ga", 0.1667, 0.3333, 0.3754], ["Ga", 0.3333, 0.6667, 0.3754], ["Ga", 0.3333, 0.1667, 0.3754], ["Ga", 0.5, 0.5, 0.3754], ["Ga", 0.6667, 0.8333, 0.3754], ["Ga", 0.5, 0.0, 0.3754], ["Ga", 0.6667, 0.3333, 0.3754], ["Ga", 0.8333, 0.6667, 0.3754], ["Ga", 0.8333, 0.1667, 0.3754], ["N", 0.1667, 0.6667, 0.3618], ["N", 0.3333, 1.0, 0.3618], ["N", 0.1667, 0.1667, 0.3618], ["N", 0.3333, 0.5, 0.3618], ["N", 0.5, 0.8333, 0.3618], ["N", 0.5, 0.3333, 0.3618], ["N", 0.6667, 0.6667, 0.3618], ["N", 0.8333, 1.0, 0.3618], ["N", 0.6667, 0.1667, 0.3618], ["N", 0.8333, 0.5, 0.3618], ["N", 0.0, 0.8333, 0.3618], ["N", 1.0, 0.3333, 0.3618], ["H", 0.3333, 1.0, 0.3401], ["H", 0.1667, 0.1667, 0.3401], ["H", 0.3333, 0.5, 0.3401], ["H", 0.5, 0.8333, 0.3401], ["H", 0.6667, 0.6667, 0.3401], ["H", 0.6667, 0.1667, 0.3401], ["H", 0.8333, 0.5, 0.3401], ["H", 0.0, 0.8333, 0.3401], ["H", 1.0, 0.3333, 0.3401], ["Ga", 0.0172, 0.4972, 0.0025], ["Ga", 0.1611, 0.8293, 0.0049], ["Ga", 0.9981, 0.9985, 0.0024], ["Ga", 0.1672, 0.3308, 0.0021], ["Ga", 0.325, 0.6676, 0.9966], ["Ga", 0.3294, 0.161, 0.9996], ["Ga", 0.4962, 0.5019, 0.0008], ["Ga", 0.6744, 0.8326, 0.9986], ["Ga", 0.4964, 0.9946, 0.9985], ["Ga", 0.6657, 0.3323, 0.0006], ["Ga", 0.8389, 0.6634, 0.0006], ["Ga", 0.8335, 0.1633, 0.0013], ["N", 0.1676, 0.6685, 0.0162], ["N", 0.3317, 0.9962, 0.0138], ["N", 0.1672, 0.1638, 0.0142], ["N", 0.3311, 0.5026, 0.0142], ["N", 0.5052, 0.8308, 0.0117], ["N", 0.4972, 0.3316, 0.0123], ["N", 0.6714, 0.6637, 0.0127], ["N", 0.8326, 0.9987, 0.0149], ["N", 0.6654, 0.1644, 0.0129], ["N", 0.8398, 0.4943, 0.0127], ["N", 0.9967, 0.8319, 0.0151], ["N", 0.999, 0.3263, 0.0153], ["Ga", 0.1679, 0.6664, 0.0566], ["Ga", 0.3344, 0.0003, 0.0554], ["Ga", 0.1672, 0.1666, 0.0556], ["Ga", 0.333, 0.5014, 0.0551], ["Ga", 0.5007, 0.8326, 0.0538], ["Ga", 0.4992, 0.3333, 0.0548], ["Ga", 0.6673, 0.6669, 0.0548], ["Ga", 0.8325, 0.9995, 0.0557], ["Ga", 0.6664, 0.1659, 0.0548], ["Ga", 0.8343, 0.4991, 0.055], ["Ga", 0.9991, 0.8331, 0.0563], ["Ga", 0.9997, 0.3321, 0.0562], ["N", 0.0, 0.5, 0.0688], ["N", 0.1667, 0.8333, 0.0688], ["N", 0.0, 0.0, 0.0688], ["N", 0.1667, 0.3333, 0.0688], ["N", 0.3333, 0.6667, 0.0688], ["N", 0.3333, 0.1667, 0.0688], ["N", 0.5, 0.5, 0.0688], ["N", 0.6667, 0.8333, 0.0688], ["N", 0.5, 0.0, 0.0688], ["N", 0.6667, 0.3333, 0.0688], ["N", 0.8333, 0.6667, 0.0688], ["N", 0.8333, 0.1667, 0.0688], ["Ga", 0.0, 0.5, 0.1104], ["Ga", 0.1667, 0.8333, 0.1104], ["Ga", 0.0, 0.0, 0.1104], ["Ga", 0.1667, 0.3333, 0.1104], ["Ga", 0.3333, 0.6667, 0.1104], ["Ga", 0.3333, 0.1667, 0.1104], ["Ga", 0.5, 0.5, 0.1104], ["Ga", 0.6667, 0.8333, 0.1104], ["Ga", 0.5, 0.0, 0.1104], ["Ga", 0.6667, 0.3333, 0.1104], ["Ga", 0.8333, 0.6667, 0.1104], ["Ga", 0.8333, 0.1667, 0.1104], ["N", 0.1667, 0.6667, 0.124], ["N", 0.3333, 1.0, 0.124], ["N", 0.1667, 0.1667, 0.124], ["N", 0.3333, 0.5, 0.124], ["N", 0.5, 0.8333, 0.124], ["N", 0.5, 0.3333, 0.124], ["N", 0.6667, 0.6667, 0.124], ["N", 0.8333, 1.0, 0.124], ["N", 0.6667, 0.1667, 0.124], ["N", 0.8333, 0.5, 0.124], ["N", 0.0, 0.8333, 0.124], ["N", 1.0, 0.3333, 0.124], ["Ga", 0.1667, 0.6667, 0.1655], ["Ga", 0.3333, 1.0, 0.1655], ["Ga", 0.1667, 0.1667, 0.1655], ["Ga", 0.3333, 0.5, 0.1655], ["Ga", 0.5, 0.8333, 0.1655], ["Ga", 0.5, 0.3333, 0.1655], ["Ga", 0.6667, 0.6667, 0.1655], ["Ga", 0.8333, 1.0, 0.1655], ["Ga", 0.6667, 0.1667, 0.1655], ["Ga", 0.8333, 0.5, 0.1655], ["Ga", 0.0, 0.8333, 0.1655], ["Ga", 1.0, 0.3333, 0.1655], ["N", 0.0, 0.5, 0.1791], ["N", 0.1667, 0.8333, 0.1791], ["N", 0.0, 0.0, 0.1791], ["N", 0.1667, 0.3333, 0.1791], ["N", 0.3333, 0.6667, 0.1791], ["N", 0.3333, 0.1667, 0.1791], ["N", 0.5, 0.5, 0.1791], ["N", 0.6667, 0.8333, 0.1791], ["N", 0.5, 0.0, 0.1791], ["N", 0.6667, 0.3333, 0.1791], ["N", 0.8333, 0.6667, 0.1791], ["N", 0.8333, 0.1667, 0.1791], ["Ga", 0.0, 0.5, 0.2207], ["Ga", 0.1667, 0.8333, 0.2207], ["Ga", 0.0, 0.0, 0.2207], ["Ga", 0.1667, 0.3333, 0.2207], ["Ga", 0.3333, 0.6667, 0.2207], ["Ga", 0.3333, 0.1667, 0.2207], ["Ga", 0.5, 0.5, 0.2207], ["Ga", 0.6667, 0.8333, 0.2207], ["Ga", 0.5, 0.0, 0.2207], ["Ga", 0.6667, 0.3333, 0.2207], ["Ga", 0.8333, 0.6667, 0.2207], ["Ga", 0.8333, 0.1667, 0.2207], ["N", 0.1667, 0.6667, 0.2343], ["N", 0.3333, 1.0, 0.2343], ["N", 0.1667, 0.1667, 0.2343], ["N", 0.3333, 0.5, 0.2343], ["N", 0.5, 0.8333, 0.2343], ["N", 0.5, 0.3333, 0.2343], ["N", 0.6667, 0.6667, 0.2343], ["N", 0.8333, 1.0, 0.2343], ["N", 0.6667, 0.1667, 0.2343], ["N", 0.8333, 0.5, 0.2343], ["N", 0.0, 0.8333, 0.2343], ["N", 1.0, 0.3333, 0.2343], ["H", 0.3333, 1.0, 0.256], ["H", 0.1667, 0.1667, 0.256], ["H", 0.3333, 0.5, 0.256], ["H", 0.5, 0.8333, 0.256], ["H", 0.6667, 0.6667, 0.256], ["H", 0.6667, 0.1667, 0.256], ["H", 0.8333, 0.5, 0.256], ["H", 0.0, 0.8333, 0.256], ["H", 1.0, 0.3333, 0.256], ["O", 0.2277, 0.4755, 0.9255], ["Y", 0.1371, 0.1482, 0.9295], ["B", 0.2682, 0.8766, 0.6884], ["B", 0.6922, 0.476, 0.6469], ["O", 0.3838, 0.2478, 0.8146], ["B", 0.4938, 0.9007, 0.7733], ["B", 0.0727, 0.8245, 0.7196], ["O", 0.6199, 0.3184, 0.8176], ["O", 0.1447, 0.5957, 0.8565], ["B", 0.0033, 0.9816, 0.6573], ["B", 0.6621, 0.3619, 0.8678], ["B", 0.7281, 0.7541, 0.8594], ["O", 0.327, 0.2204, 0.6749], ["B", 0.5823, 0.362, 0.6947], ["O", 0.3209, 0.6415, 0.8892], ["B", 0.3763, 0.0783, 0.9463], ["B", 0.6966, 0.4555, 0.9377], ["O", 0.2027, 0.3564, 0.6356], ["O", 0.9345, 0.3622, 0.9315], ["O", 0.0003, 0.4337, 0.8207], ["O", 0.7286, 0.8546, 0.9606], ["O", 0.4824, 0.0115, 0.6329], ["O", 0.1298, 0.7847, 0.9639], ["O", 0.2661, 0.7611, 0.6773], ["O", 0.4579, 0.5006, 0.6357], ["O", 0.3191, 0.2366, 0.9044], ["B", 0.8547, 0.9362, 0.9492], ["Y", 0.1184, 0.3685, 0.7048], ["O", 0.6261, 0.0155, 0.772], ["O", 0.9038, 0.2744, 0.6396], ["B", 0.9171, 0.4732, 0.9254], ["B", 0.809, 0.8974, 0.7793], ["O", 0.5347, 0.2946, 0.8808], ["O", 0.4727, 0.5936, 0.916], ["O", 0.251, 0.5485, 0.7322], ["O", 0.4655, 0.5378, 0.9644], ["O", 0.0259, 0.6063, 0.9308], ["B", 0.8478, 0.6281, 0.717], ["B", 0.2679, 0.746, 0.648], ["O", 0.7211, 0.2844, 0.8574], ["O", 0.3365, 0.0004, 0.6725], ["O", 0.8806, 0.6483, 0.9625], ["O", 0.0068, 0.2703, 0.7495], ["O", 0.213, 0.8855, 0.7134], ["O", 0.185, 0.1353, 0.843], ["O", 0.6955, 0.1814, 0.9314], ["B", 0.2438, 0.2037, 0.8174], ["O", 0.1191, 0.997, 0.6707], ["O", 0.4904, 0.1489, 0.7843], ["O", 0.3037, 0.0871, 0.6334], ["O", 0.6685, 0.3561, 0.6352], ["O", 0.2349, 0.8396, 0.633], ["B", 0.8913, 0.9595, 0.8923], ["O", 0.8567, 0.3236, 0.7236], ["O", 0.9893, 0.6849, 0.7143], ["O", 0.4989, 0.0997, 0.9651], ["O", 0.1568, 0.5212, 0.9715], ["B", 0.8253, 0.9724, 0.6896], ["B", 0.8544, 0.1545, 0.6557], ["O", 0.7965, 0.8084, 0.7582], ["O", 0.7848, 0.7069, 0.7138], ["O", 0.8917, 0.1302, 0.6814], ["O", 0.6521, 0.2876, 0.6988], ["O", 0.878, 0.9053, 0.6707], ["O", 0.1583, 0.3112, 0.9619], ["O", 0.3415, 0.5686, 0.8432], ["B", 0.3775, 0.6169, 0.7251], ["O", 0.671, 0.8997, 0.68], ["O", 0.4783, 0.1837, 0.9255], ["O", 0.8583, 0.1715, 0.9627], ["O", 0.7526, 0.047, 0.6391], ["Y", 0.9774, 0.241, 0.8048], ["B", 0.4807, 0.6216, 0.8365], ["B", 0.8272, 0.2337, 0.9417], ["B", 0.441, 0.2431, 0.9016], ["O", 0.2897, 0.1224, 0.9605], ["O", 0.255, 0.0407, 0.7683], ["B", 0.3255, 0.4419, 0.649], ["Y", 0.111, 0.1055, 0.7554], ["B", 0.3431, 0.5734, 0.9103], ["O", 0.5092, 0.6203, 0.8084], ["O", 0.9459, 0.6, 0.8413], ["O", 0.7594, 0.6085, 0.6361], ["O", 0.4739, 0.3426, 0.7119], ["B", 0.0053, 0.6804, 0.9515], ["O", 0.8249, 0.7253, 0.8478], ["O", 0.0216, 0.4383, 0.6767], ["O", 0.8865, 0.9883, 0.9212], ["O", 0.5035, 0.6799, 0.7175], ["O", 0.8062, 0.2509, 0.7719], ["O", 0.7735, 0.4895, 0.7243], ["O", 0.4787, 0.7728, 0.7787], ["B", 0.2669, 0.6004, 0.8621], ["O", 0.9753, 0.1517, 0.8451], ["O", 0.3543, 0.8023, 0.9662], ["B", 0.3372, 0.2685, 0.7021], ["B", 0.6937, 0.1398, 0.7851], ["O", 0.7233, 0.5016, 0.8654], ["B", 0.3683, 0.0332, 0.7728], ["O", 0.6225, 0.5175, 0.9322], ["B", 0.4919, 0.2391, 0.8044], ["O", 0.9182, 0.0287, 0.7824], ["O", 0.1745, 0.2335, 0.7976], ["B", 0.6885, 0.2551, 0.8293], ["O", 0.586, 0.6831, 0.8562], ["B", 0.0609, 0.1115, 0.8546], ["B", 0.2581, 0.0882, 0.6635], ["O", 0.6571, 0.3468, 0.959], ["B", 0.8512, 0.8417, 0.73], ["O", 0.3791, 0.914, 0.7694], ["B", 0.8884, 0.2762, 0.7476], ["O", 0.3338, 0.4776, 0.6771], ["Y", 0.5765, 0.6488, 0.6756], ["O", 0.983, 0.9867, 0.9632], ["O", 0.0147, 0.8959, 0.7317], ["O", 0.6237, 0.7997, 0.6345], ["B", 0.6792, 0.9147, 0.651], ["O", 0.7917, 0.4611, 0.9186], ["O", 0.7773, 0.8627, 0.879], ["B", 0.8337, 0.6054, 0.8504], ["O", 0.8429, 0.957, 0.7184], ["B", 0.7654, 0.3671, 0.7156], ["B", 0.0288, 0.5375, 0.8383], ["B", 0.519, 0.5488, 0.9382], ["B", 0.596, 0.2027, 0.944], ["B", 0.27, 0.8365, 0.9525], ["O", 0.3065, 0.943, 0.9341], ["O", 0.3133, 0.6697, 0.6351], ["O", 0.0119, 0.0451, 0.6323], ["B", 0.1787, 0.4389, 0.9523], ["O", 0.7071, 0.1568, 0.8149], ["O", 0.0274, 0.0439, 0.8827], ["O", 0.7037, 0.844, 0.7997], ["O", 0.6319, 0.4683, 0.6744], ["B", 0.9825, 0.4189, 0.6501], ["B", 0.3553, 0.99, 0.6413], ["O", 0.0034, 0.5212, 0.6319], ["O", 0.2266, 0.245, 0.7185], ["B", 0.5687, 0.7457, 0.7942]]}, "structure_after_r2scan": {"lattice_angstrom": [[9.567, 5.524, 0.0], [-9.567, 5.524, 0.0], [0.0, 0.0, 47.071]], "sites_fractional": [["Ga", 0.9983, 0.5012, 0.5947], ["Ga", 0.1703, 0.8324, 0.5945], ["Ga", 0.0004, 0.0026, 0.595], ["Ga", 0.1715, 0.3367, 0.5978], ["Ga", 0.3298, 0.6689, 0.5961], ["Ga", 0.3297, 0.1631, 0.5956], ["Ga", 0.4947, 0.5024, 0.5965], ["Ga", 0.6618, 0.8304, 0.595], ["Ga", 0.4995, 0.0024, 0.5949], ["Ga", 0.6667, 0.3374, 0.597], ["Ga", 0.8267, 0.6602, 0.5974], ["Ga", 0.8312, 0.165, 0.5971], ["N", 0.165, 0.6664, 0.5809], ["N", 0.3321, 0.0009, 0.5806], ["N", 0.1685, 0.1703, 0.5821], ["N", 0.3313, 0.5044, 0.5819], ["N", 0.4978, 0.8347, 0.5821], ["N", 0.4963, 0.3338, 0.5837], ["N", 0.6639, 0.6657, 0.5824], ["N", 0.8301, 0.9989, 0.5824], ["N", 0.6692, 0.1712, 0.5834], ["N", 0.8314, 0.5002, 0.5816], ["N", 0.9979, 0.8302, 0.5846], ["N", 0.0005, 0.3307, 0.5837], ["Ga", 0.1669, 0.6666, 0.5404], ["Ga", 0.3333, 0.0004, 0.5402], ["Ga", 0.1678, 0.1683, 0.541], ["Ga", 0.3329, 0.5006, 0.5411], ["Ga", 0.4992, 0.8331, 0.5409], ["Ga", 0.4995, 0.3335, 0.5417], ["Ga", 0.6662, 0.6662, 0.5411], ["Ga", 0.8326, 0.0001, 0.541], ["Ga", 0.6677, 0.168, 0.5415], ["Ga", 0.8329, 0.5002, 0.5409], ["Ga", 0.9993, 0.8322, 0.5417], ["Ga", 0.0007, 0.3327, 0.5417], ["N", 0.0, 0.5, 0.5273], ["N", 0.1667, 0.8333, 0.5273], ["N", 0.0, 0.0, 0.5273], ["N", 0.1667, 0.3333, 0.5273], ["N", 0.3333, 0.6667, 0.5273], ["N", 0.3333, 0.1667, 0.5273], ["N", 0.5, 0.5, 0.5273], ["N", 0.6667, 0.8333, 0.5273], ["N", 0.5, 0.0, 0.5273], ["N", 0.6667, 0.3333, 0.5273], ["N", 0.8333, 0.6667, 0.5273], ["N", 0.8333, 0.1667, 0.5273], ["Ga", 0.0, 0.5, 0.4857], ["Ga", 0.1667, 0.8333, 0.4857], ["Ga", 0.0, 0.0, 0.4857], ["Ga", 0.1667, 0.3333, 0.4857], ["Ga", 0.3333, 0.6667, 0.4857], ["Ga", 0.3333, 0.1667, 0.4857], ["Ga", 0.5, 0.5, 0.4857], ["Ga", 0.6667, 0.8333, 0.4857], ["Ga", 0.5, 0.0, 0.4857], ["Ga", 0.6667, 0.3333, 0.4857], ["Ga", 0.8333, 0.6667, 0.4857], ["Ga", 0.8333, 0.1667, 0.4857], ["N", 0.1667, 0.6667, 0.4721], ["N", 0.3333, 1.0, 0.4721], ["N", 0.1667, 0.1667, 0.4721], ["N", 0.3333, 0.5, 0.4721], ["N", 0.5, 0.8333, 0.4721], ["N", 0.5, 0.3333, 0.4721], ["N", 0.6667, 0.6667, 0.4721], ["N", 0.8333, 1.0, 0.4721], ["N", 0.6667, 0.1667, 0.4721], ["N", 0.8333, 0.5, 0.4721], ["N", 0.0, 0.8333, 0.4721], ["N", 1.0, 0.3333, 0.4721], ["Ga", 0.1667, 0.6667, 0.4305], ["Ga", 0.3333, 1.0, 0.4305], ["Ga", 0.1667, 0.1667, 0.4305], ["Ga", 0.3333, 0.5, 0.4305], ["Ga", 0.5, 0.8333, 0.4305], ["Ga", 0.5, 0.3333, 0.4305], ["Ga", 0.6667, 0.6667, 0.4305], ["Ga", 0.8333, 1.0, 0.4305], ["Ga", 0.6667, 0.1667, 0.4305], ["Ga", 0.8333, 0.5, 0.4305], ["Ga", 0.0, 0.8333, 0.4305], ["Ga", 1.0, 0.3333, 0.4305], ["N", 0.0, 0.5, 0.4169], ["N", 0.1667, 0.8333, 0.4169], ["N", 0.0, 0.0, 0.4169], ["N", 0.1667, 0.3333, 0.4169], ["N", 0.3333, 0.6667, 0.4169], ["N", 0.3333, 0.1667, 0.4169], ["N", 0.5, 0.5, 0.4169], ["N", 0.6667, 0.8333, 0.4169], ["N", 0.5, 0.0, 0.4169], ["N", 0.6667, 0.3333, 0.4169], ["N", 0.8333, 0.6667, 0.4169], ["N", 0.8333, 0.1667, 0.4169], ["Ga", 0.0, 0.5, 0.3754], ["Ga", 0.1667, 0.8333, 0.3754], ["Ga", 0.0, 0.0, 0.3754], ["Ga", 0.1667, 0.3333, 0.3754], ["Ga", 0.3333, 0.6667, 0.3754], ["Ga", 0.3333, 0.1667, 0.3754], ["Ga", 0.5, 0.5, 0.3754], ["Ga", 0.6667, 0.8333, 0.3754], ["Ga", 0.5, 0.0, 0.3754], ["Ga", 0.6667, 0.3333, 0.3754], ["Ga", 0.8333, 0.6667, 0.3754], ["Ga", 0.8333, 0.1667, 0.3754], ["N", 0.1667, 0.6667, 0.3618], ["N", 0.3333, 1.0, 0.3618], ["N", 0.1667, 0.1667, 0.3618], ["N", 0.3333, 0.5, 0.3618], ["N", 0.5, 0.8333, 0.3618], ["N", 0.5, 0.3333, 0.3618], ["N", 0.6667, 0.6667, 0.3618], ["N", 0.8333, 1.0, 0.3618], ["N", 0.6667, 0.1667, 0.3618], ["N", 0.8333, 0.5, 0.3618], ["N", 0.0, 0.8333, 0.3618], ["N", 1.0, 0.3333, 0.3618], ["H", 0.3333, 1.0, 0.3401], ["H", 0.1667, 0.1667, 0.3401], ["H", 0.3333, 0.5, 0.3401], ["H", 0.5, 0.8333, 0.3401], ["H", 0.6667, 0.6667, 0.3401], ["H", 0.6667, 0.1667, 0.3401], ["H", 0.8333, 0.5, 0.3401], ["H", 0.0, 0.8333, 0.3401], ["H", 1.0, 0.3333, 0.3401], ["Ga", 0.0181, 0.4991, 0.0024], ["Ga", 0.1622, 0.8314, 0.0046], ["Ga", 0.9986, 0.9998, 0.002], ["Ga", 0.1681, 0.3325, 0.0017], ["Ga", 0.3259, 0.6695, 0.9964], ["Ga", 0.3303, 0.1634, 0.9993], ["Ga", 0.4971, 0.5045, 0.0006], ["Ga", 0.6753, 0.8341, 0.9982], ["Ga", 0.494, 0.9937, 0.9972], ["Ga", 0.6657, 0.3331, 0.0002], ["Ga", 0.8397, 0.6644, 0.0004], ["Ga", 0.8335, 0.165, 0.0009], ["N", 0.1684, 0.6705, 0.016], ["N", 0.3322, 0.9985, 0.0136], ["N", 0.1675, 0.1652, 0.014], ["N", 0.3315, 0.5035, 0.0142], ["N", 0.5062, 0.8319, 0.0115], ["N", 0.4982, 0.3339, 0.0122], ["N", 0.6729, 0.6654, 0.0127], ["N", 0.8337, 0.0008, 0.0146], ["N", 0.6646, 0.1647, 0.0125], ["N", 0.8402, 0.4953, 0.0126], ["N", 0.9975, 0.8333, 0.0149], ["N", 0.0001, 0.3283, 0.015], ["Ga", 0.168, 0.6668, 0.0565], ["Ga", 0.3346, 0.0007, 0.0552], ["Ga", 0.1671, 0.1667, 0.0554], ["Ga", 0.333, 0.5014, 0.055], ["Ga", 0.5009, 0.8329, 0.0537], ["Ga", 0.4993, 0.3336, 0.0546], ["Ga", 0.6676, 0.6672, 0.0547], ["Ga", 0.8325, 0.9998, 0.0555], ["Ga", 0.6661, 0.1658, 0.0545], ["Ga", 0.8343, 0.4992, 0.0549], ["Ga", 0.9991, 0.8333, 0.0561], ["Ga", 0.9998, 0.3322, 0.056], ["N", 0.0, 0.5, 0.0688], ["N", 0.1667, 0.8333, 0.0688], ["N", 0.0, 0.0, 0.0688], ["N", 0.1667, 0.3333, 0.0688], ["N", 0.3333, 0.6667, 0.0688], ["N", 0.3333, 0.1667, 0.0688], ["N", 0.5, 0.5, 0.0688], ["N", 0.6667, 0.8333, 0.0688], ["N", 0.5, 0.0, 0.0688], ["N", 0.6667, 0.3333, 0.0688], ["N", 0.8333, 0.6667, 0.0688], ["N", 0.8333, 0.1667, 0.0688], ["Ga", 0.0, 0.5, 0.1104], ["Ga", 0.1667, 0.8333, 0.1104], ["Ga", 0.0, 0.0, 0.1104], ["Ga", 0.1667, 0.3333, 0.1104], ["Ga", 0.3333, 0.6667, 0.1104], ["Ga", 0.3333, 0.1667, 0.1104], ["Ga", 0.5, 0.5, 0.1104], ["Ga", 0.6667, 0.8333, 0.1104], ["Ga", 0.5, 0.0, 0.1104], ["Ga", 0.6667, 0.3333, 0.1104], ["Ga", 0.8333, 0.6667, 0.1104], ["Ga", 0.8333, 0.1667, 0.1104], ["N", 0.1667, 0.6667, 0.124], ["N", 0.3333, 1.0, 0.124], ["N", 0.1667, 0.1667, 0.124], ["N", 0.3333, 0.5, 0.124], ["N", 0.5, 0.8333, 0.124], ["N", 0.5, 0.3333, 0.124], ["N", 0.6667, 0.6667, 0.124], ["N", 0.8333, 1.0, 0.124], ["N", 0.6667, 0.1667, 0.124], ["N", 0.8333, 0.5, 0.124], ["N", 0.0, 0.8333, 0.124], ["N", 1.0, 0.3333, 0.124], ["Ga", 0.1667, 0.6667, 0.1655], ["Ga", 0.3333, 1.0, 0.1655], ["Ga", 0.1667, 0.1667, 0.1655], ["Ga", 0.3333, 0.5, 0.1655], ["Ga", 0.5, 0.8333, 0.1655], ["Ga", 0.5, 0.3333, 0.1655], ["Ga", 0.6667, 0.6667, 0.1655], ["Ga", 0.8333, 1.0, 0.1655], ["Ga", 0.6667, 0.1667, 0.1655], ["Ga", 0.8333, 0.5, 0.1655], ["Ga", 0.0, 0.8333, 0.1655], ["Ga", 1.0, 0.3333, 0.1655], ["N", 0.0, 0.5, 0.1791], ["N", 0.1667, 0.8333, 0.1791], ["N", 0.0, 0.0, 0.1791], ["N", 0.1667, 0.3333, 0.1791], ["N", 0.3333, 0.6667, 0.1791], ["N", 0.3333, 0.1667, 0.1791], ["N", 0.5, 0.5, 0.1791], ["N", 0.6667, 0.8333, 0.1791], ["N", 0.5, 0.0, 0.1791], ["N", 0.6667, 0.3333, 0.1791], ["N", 0.8333, 0.6667, 0.1791], ["N", 0.8333, 0.1667, 0.1791], ["Ga", 0.0, 0.5, 0.2207], ["Ga", 0.1667, 0.8333, 0.2207], ["Ga", 0.0, 0.0, 0.2207], ["Ga", 0.1667, 0.3333, 0.2207], ["Ga", 0.3333, 0.6667, 0.2207], ["Ga", 0.3333, 0.1667, 0.2207], ["Ga", 0.5, 0.5, 0.2207], ["Ga", 0.6667, 0.8333, 0.2207], ["Ga", 0.5, 0.0, 0.2207], ["Ga", 0.6667, 0.3333, 0.2207], ["Ga", 0.8333, 0.6667, 0.2207], ["Ga", 0.8333, 0.1667, 0.2207], ["N", 0.1667, 0.6667, 0.2343], ["N", 0.3333, 1.0, 0.2343], ["N", 0.1667, 0.1667, 0.2343], ["N", 0.3333, 0.5, 0.2343], ["N", 0.5, 0.8333, 0.2343], ["N", 0.5, 0.3333, 0.2343], ["N", 0.6667, 0.6667, 0.2343], ["N", 0.8333, 1.0, 0.2343], ["N", 0.6667, 0.1667, 0.2343], ["N", 0.8333, 0.5, 0.2343], ["N", 0.0, 0.8333, 0.2343], ["N", 1.0, 0.3333, 0.2343], ["H", 0.3333, 1.0, 0.256], ["H", 0.1667, 0.1667, 0.256], ["H", 0.3333, 0.5, 0.256], ["H", 0.5, 0.8333, 0.256], ["H", 0.6667, 0.6667, 0.256], ["H", 0.6667, 0.1667, 0.256], ["H", 0.8333, 0.5, 0.256], ["H", 0.0, 0.8333, 0.256], ["H", 1.0, 0.3333, 0.256], ["O", 0.2346, 0.4787, 0.925], ["Y", 0.1369, 0.153, 0.929], ["B", 0.2672, 0.886, 0.6887], ["B", 0.7011, 0.4938, 0.6466], ["O", 0.3858, 0.2833, 0.8164], ["B", 0.4929, 0.9459, 0.7705], ["B", 0.0741, 0.8394, 0.7214], ["O", 0.6222, 0.3519, 0.8161], ["O", 0.1452, 0.6248, 0.8607], ["B", 0.0152, 0.0003, 0.6581], ["B", 0.6653, 0.3883, 0.8681], ["B", 0.7223, 0.7758, 0.8573], ["O", 0.3563, 0.2399, 0.676], ["B", 0.5865, 0.389, 0.6948], ["O", 0.3278, 0.6584, 0.8909], ["B", 0.3804, 0.0884, 0.9458], ["B", 0.7029, 0.4648, 0.9377], ["O", 0.2131, 0.367, 0.6361], ["O", 0.9374, 0.3677, 0.9311], ["O", 0.008, 0.4664, 0.8236], ["O", 0.729, 0.8571, 0.9602], ["O", 0.4843, 0.0158, 0.633], ["O", 0.1313, 0.792, 0.9633], ["O", 0.2628, 0.7695, 0.6773], ["O", 0.4682, 0.5188, 0.6349], ["O", 0.3157, 0.2362, 0.9038], ["B", 0.8553, 0.9392, 0.9489], ["Y", 0.1385, 0.3966, 0.7024], ["O", 0.6254, 0.0606, 0.7685], ["O", 0.91, 0.2987, 0.6415], ["B", 0.9204, 0.4791, 0.9249], ["B", 0.8096, 0.9333, 0.7799], ["O", 0.5406, 0.3239, 0.8822], ["O", 0.4799, 0.6048, 0.9161], ["O", 0.2635, 0.5709, 0.7319], ["O", 0.469, 0.5457, 0.9644], ["O", 0.0295, 0.6125, 0.9302], ["B", 0.8476, 0.6426, 0.7206], ["B", 0.2659, 0.7544, 0.6481], ["O", 0.7159, 0.3074, 0.8561], ["O", 0.3397, 0.0088, 0.6725], ["O", 0.8827, 0.6508, 0.9623], ["O", 0.0188, 0.2952, 0.7445], ["O", 0.2115, 0.8981, 0.7132], ["O", 0.1804, 0.1546, 0.8421], ["O", 0.6975, 0.189, 0.9305], ["B", 0.2441, 0.2323, 0.8174], ["O", 0.1347, 0.032, 0.672], ["O", 0.4818, 0.1899, 0.7823], ["O", 0.3136, 0.1011, 0.6338], ["O", 0.6702, 0.3707, 0.6351], ["O", 0.2349, 0.8491, 0.6329], ["B", 0.8896, 0.9719, 0.8915], ["O", 0.8393, 0.3247, 0.7235], ["O", 0.9893, 0.6982, 0.7187], ["O", 0.5017, 0.1083, 0.9645], ["O", 0.166, 0.5302, 0.9708], ["B", 0.837, 0.9932, 0.69], ["B", 0.8651, 0.1771, 0.6561], ["O", 0.8085, 0.8421, 0.7603], ["O", 0.7869, 0.724, 0.7169], ["O", 0.9048, 0.1499, 0.6812], ["O", 0.6441, 0.3047, 0.6991], ["O", 0.8915, 0.9239, 0.6722], ["O", 0.1593, 0.3157, 0.9616], ["O", 0.3354, 0.5992, 0.843], ["B", 0.3904, 0.645, 0.7254], ["O", 0.6845, 0.9226, 0.6793], ["O", 0.4816, 0.1933, 0.9249], ["O", 0.8573, 0.1759, 0.9623], ["O", 0.7682, 0.0686, 0.6382], ["Y", 0.9892, 0.2774, 0.807], ["B", 0.4733, 0.6549, 0.8346], ["B", 0.8283, 0.2397, 0.9413], ["B", 0.4434, 0.255, 0.9017], ["O", 0.2931, 0.1315, 0.9601], ["O", 0.2423, 0.0707, 0.7689], ["B", 0.3378, 0.4589, 0.6485], ["Y", 0.1002, 0.1306, 0.7535], ["B", 0.3496, 0.5842, 0.9106], ["O", 0.4944, 0.6611, 0.8061], ["O", 0.9539, 0.6357, 0.8425], ["O", 0.7722, 0.6248, 0.6353], ["O", 0.4839, 0.3859, 0.7119], ["B", 0.0078, 0.6848, 0.9511], ["O", 0.8158, 0.7444, 0.8452], ["O", 0.0244, 0.4639, 0.6785], ["O", 0.8867, 0.9907, 0.921], ["O", 0.5144, 0.7106, 0.7167], ["O", 0.833, 0.2772, 0.7725], ["O", 0.7705, 0.5024, 0.726], ["O", 0.4779, 0.8171, 0.7753], ["B", 0.2672, 0.6259, 0.8642], ["O", 0.9763, 0.1796, 0.8469], ["O", 0.358, 0.8184, 0.9671], ["B", 0.3502, 0.2933, 0.7022], ["B", 0.7096, 0.173, 0.7838], ["O", 0.73, 0.5285, 0.8662], ["B", 0.3607, 0.0717, 0.7721], ["O", 0.6293, 0.5281, 0.9328], ["B", 0.4907, 0.2755, 0.8038], ["O", 0.9144, 0.0667, 0.7831], ["O", 0.1772, 0.2648, 0.7975], ["B", 0.6857, 0.2839, 0.8278], ["O", 0.5814, 0.7107, 0.8537], ["B", 0.0599, 0.133, 0.8547], ["B", 0.2744, 0.1087, 0.6644], ["O", 0.6627, 0.3545, 0.9587], ["B", 0.858, 0.8633, 0.7316], ["O", 0.3767, 0.9561, 0.7672], ["B", 0.8981, 0.2961, 0.7458], ["O", 0.3475, 0.4993, 0.6764], ["Y", 0.5883, 0.67, 0.6763], ["O", 0.9837, 0.9896, 0.9628], ["O", 0.0184, 0.9164, 0.7316], ["O", 0.6356, 0.8185, 0.6345], ["B", 0.6922, 0.9355, 0.6504], ["O", 0.7956, 0.4685, 0.9182], ["O", 0.7747, 0.8819, 0.8776], ["B", 0.8358, 0.6327, 0.8503], ["O", 0.8487, 0.9779, 0.7191], ["B", 0.7559, 0.3774, 0.7167], ["B", 0.034, 0.5699, 0.8411], ["B", 0.5253, 0.5589, 0.9384], ["B", 0.5993, 0.2112, 0.9435], ["B", 0.2725, 0.8481, 0.9523], ["O", 0.3079, 0.9526, 0.9335], ["O", 0.3133, 0.6794, 0.635], ["O", 0.0167, 0.0481, 0.6317], ["B", 0.1852, 0.4452, 0.9518], ["O", 0.7069, 0.188, 0.8133], ["O", 0.0253, 0.0578, 0.882], ["O", 0.6963, 0.8818, 0.7985], ["O", 0.6453, 0.4937, 0.6742], ["B", 0.9852, 0.441, 0.6518], ["B", 0.3586, 0.9985, 0.6415], ["O", 0.0092, 0.5402, 0.6323], ["O", 0.2327, 0.2628, 0.7166], ["B", 0.5614, 0.7874, 0.7923]]}, "definitions": "The barrier for holes is the channel's valence edge less the insulator's, and that for electrons is the insulator's conduction edge less the channel's. By our own rule, the glass's valence edge passes over one filled level for every 20 anions, which in oxides usually puts it 0.2 to 0.7 eV under the highest, and with nitrogen can put it further. Its conduction edge passes over up to as many empty levels that are spread over fewer than ten atoms.", "run_times": ["r²SCAN and HSE06 on the channel's crystal (4 atoms): 11 s on 16 vCPUs (Intel Xeon).", "melt, quench and vibrations of the glass with PET-MAD, 6 runs (125 atoms): 1,963 to 2,619 s each on 4 vCPUs (AMD EPYC).", "r²SCAN relaxation of the glass in the DFT code, 6 runs (125 atoms): 328 to 1,206 s each on 16 vCPUs (Intel Xeon).", "levels of the glass in the DFT code, once with HSE06 and twice with dielectric-dependent PBE0, 6 runs (125 atoms): 418 to 707 s each on 16 vCPUs (Intel Xeon).", "melt and quench of the insulator on the channel with PET-MAD, 10 runs (307 atoms): 665 to 2,679 s each on 16 vCPUs (AMD EPYC, Intel Xeon).", "r²SCAN relaxation of the stack in the DFT code, 10 runs (397 atoms): 357 to 1,214 s each on 16 vCPUs (Intel Xeon)."]}